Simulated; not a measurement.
{"formula": "KCu2MnCl8", "space_group": "P-1", "property": "band gap", "method": {"name": "HSE06, without phonons or spin–orbit coupling", "program": "dft", "known_error": "In our tests on 44 magnetic insulators of 3d metals, HSE06 missed the measured gap, mostly an edge of absorption, by 0.7 eV on average, and was usually too wide."}, "notes": ["Whether the gap is direct is judged in the zone of the magnetic cell, which is twice as large as the crystal's primitive cell and folds its bands.", "HSE06 can hold up moments and open a false gap in a compound that is really a metal, as many with one d electron or a mixed valence are.", "The remaining notes are on the crystal's structure and ground state.", "r²SCAN binds monovalent Cu in halides too weakly against divalent Cu and the metal, by 0.3 to 0.5 eV for each Cu atom in our tests against measurement. So it makes the real CuCl, CuBr and CuI unstable, and halides with less Cu too stable.", "r²SCAN+U+rVV10 can choose the wrong magnetic order, or give one to a crystal that really has none."], "caution": "The crystal's structure or ground state is in some doubt; see the notes after the results.", "structure": {"cell": {"a": 5.793, "b": 6.28, "c": 8.529, "alpha": 71.59, "beta": 77.13, "gamma": 83.62}, "sites": [["K", "1a", 0, 0, 0], ["Cu", "2i", 0.4554, 0.4988, 0.2032], ["Mn", "1g", 0, 0.5, 0.5], ["Cl", "2i", 0.135, 0.5107, 0.7666], ["Cl", "2i", 0.2549, 0.7717, 0.3255], ["Cl", "2i", 0.3023, 0.2389, 0.4532], ["Cl", "2i", 0.5131, 0.7605, 0.943]], "relaxed_in": "r²SCAN+U+rVV10 (U = 1.7 eV on Mn)", "starting_structure": "a calculated one from the Alexandria database"}, "values": {"band_gap_eV": 1.62, "gap_type": "indirect", "least_direct_gap_eV": 1.7, "sizes_of_the_largest_moments_within_atomic_spheres_μB": {"Mn": 3.73, "Cu": 0.68, "Cl": 0.14}}, "ground_state": {"method": "r²SCAN+U+rVV10", "program": "dft", "energy_above_hull_meV_per_atom": 58, "band_gap_eV": 0.42, "magnetic_order": "antiferromagnetic"}, "notes_on_the_results": {"notes": ["The remaining notes are on the crystal's structure and ground state.", "The crystal's relaxation moved far from the starting structure."]}, "run_times": {"this_property": ["HSE06 single point with band energies (24 atoms, 18 k-points, bands at 8 k-points, spin-polarised): 1.7 min on 32 vCPUs (Intel Xeon)."]}}